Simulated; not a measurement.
{"molecule": "W(CO)4(PH3)", "what": "The cross section and rate for the ionisation of tetracarbonyl(phosphine)tungsten by electrons, with its polarisability, in the gas", "formula": "C4H3O4PW", "ligands": {"CO": "carbonyl", "PH3": "phosphine"}, "about": "Each species is calculated as one molecule in vacuum, in its lowest form found. Molecules are chosen to fill series, and some have never been made.", "series": ["The ions of M(CO)4(PH3), in the gas", "The ions of W(CO)4L (L neutral), in the gas", "The ions of W(CO)ₙ(PH3), in the gas"], "method": {"structure": "The lowest form found of the neutral, a singlet, from starts that the learned potential OrbMol-v2 proposed. It was relaxed in ωB97X-D3(BJ), in PySCF.", "cross_section": "The binary-encounter-Bethe (BEB) model of Kim and Rudd (Phys. Rev. A 50, 3954), a formula with no fitted constant, on the binding and kinetic energies of Hartree–Fock orbitals from PySCF 2.15.1. Those are in def2-TZVP. The level with the largest share (100%) of the orbital that ωB97X-D3(BJ)'s ion lacks is moved to ωB97M-V's vertical ionisation energy, as is any that lies above that, and the others keep Hartree–Fock's energies, which are often too deep. The rates depend strongly on those levels, so they're rougher than the peak. It's the total over all the ions that a collision gives, but leaves out excitation followed by autoionisation. Orbitals of like energies are listed together. Atoms beyond Ne have that basis uncontracted, and SBKJC core potentials, after Huo and Kim (Chem. Phys. Lett. 319, 576). Ionisation from those cores is left out.", "on_G₀W₀'s_levels": "The same sum, on ωB97X-D3(BJ)'s orbitals in that basis, with their binding energies from PySCF's G₀W₀ (density-fitted, by analytic continuation), and with no level moved. Each estimates a band of the photoelectron spectrum, without spin–orbit coupling, though beyond about 20 eV a real band often breaks up into satellites. Levels that DFT puts deeper than 40 eV only keep DFT's energies, and are marked so. A level's make-up is Löwdin's, in the free atoms' orbitals.", "dipole_and_polarisability": "ωB97M-V without its VV10 term, in PySCF, with all electrons in x2c-TZVPPall and diffuse functions. The polarisability is the electronic part alone, from the dipole in small static fields."}, "checks_against_measurements": ["On 1 measured peak cross section of a transition metal's compound, BEB on Hartree–Fock's levels is off by 0.30 Å² (2.0%), but that is too few to judge. BEB on G₀W₀'s levels is off by 9.7%.", "The rates, and the cross sections away from the peak, aren't checked.", "On 23 measured first photoelectron bands of transition metals' compounds (mostly closed shells), G₀W₀ is off by a mean of 0.25 eV (2.6%) and at most 0.7 eV, which passes the limit of 5% that was set beforehand. Their deeper levels aren't checked.", "On 16 measured polarisabilities (of hydrides, halides, three metallocenes and OsO4), ωB97M-V is off by a mean of 0.31 Å³ (3.6%), which passes the limit of 6% that was set beforehand, as do its trends. It had no case like this one, so this counts as unchecked."], "vertical_ionisation_energy_eV": {"ωB97M-V": 7.57, "PBE0-D3(BJ)": 7.85, "r²SCAN-D4": 7.95, "B2GP-PLYP-D3(BJ)": 7.93}, "Hartree–Fock_orbitals_[binding_eV,kinetic_eV,electrons]": [[8.2, 39.0, 4, "moved to the ionisation energy"], [8.2, 39.7, 2], [12.8, 22.3, 2], [15.5, 31.1, 2], [15.6, 19.9, 2], [15.9, 43.4, 2], [16.3, 51.3, 4], [16.5, 49.8, 2], [16.9, 50.2, 6], [17.4, 50.2, 8], [18.7, 50.2, 2], [20.9, 66.8, 2], [21.5, 69.0, 4], [22.2, 59.3, 2], [24.7, 10.7, 2], [39.5, 76.5, 2], [40.6, 77.3, 6], [52.5, 48.7, 6], [92.3, 36.3, 2], [309.3, 436.2, 8], [561.4, 794.4, 8]], "BEB_cross_section_Å²": {"8 eV": 0.187, "10 eV": 1.43, "12 eV": 2.62, "15 eV": 4.22, "20 eV": 7.7, "30 eV": 13.9, "50 eV": 19.2, "70 eV": 20.7, "100 eV": 20.5, "200 eV": 16.7, "500 eV": 10.1, "1000 eV": 6.2}, "its_peak": {"eV": 80, "Å²": 20.8}, "BEB_rate_coefficient_for_Maxwellian_electrons_m³_per_s": {"kT = 2 eV": {"value": 1.4e-15, "with_the_methods'_highest_and_lowest_ionisation_energies": [1.2e-15, 1.4e-15]}, "kT = 3 eV": {"value": 7.4e-15, "with_the_methods'_highest_and_lowest_ionisation_energies": [6.5e-15, 7.4e-15]}, "kT = 5 eV": {"value": 3.4e-14, "with_the_methods'_highest_and_lowest_ionisation_energies": [3.2e-14, 3.4e-14]}, "kT = 10 eV": {"value": 1.5e-13, "with_the_methods'_highest_and_lowest_ionisation_energies": [1.4e-13, 1.5e-13]}}, "on_G₀W₀'s_levels": {"G₀W₀_levels_[binding_eV,kinetic_eV,electrons,make-up]": [[7.7, 42.6, 4, "64% W 5d, 22% O 2p"], [7.8, 41.7, 2, "62% W 5d, 22% O 2p"], [11.8, 24.7, 2, "59% P 3p"], [13.5, 48.9, 2, "33% C 2s, 25% O 2p"], [14.1, 53.1, 2, "38% O 2p, 21% C 2p"], [14.4, 31.3, 2, "31% H 1s, 28% P 3p"], [14.5, 35.1, 2, "33% O 2p, 26% H 1s"], [14.7, 45.2, 6, "38% O 2p, 21% C 2p"], [15.0, 50.2, 4, "58% O 2p, 30% C 2p"], [15.4, 52.0, 6, "62% O 2p, 31% C 2p"], [15.6, 47.6, 2, "56% O 2p, 32% C 2p"], [15.9, 54.1, 2, "43% O 2p"], [17.7, 66.5, 2, "45% O 2p, 23% C 2s"], [18.3, 68.9, 4, "52% O 2p, 20% C 2s"], [18.8, 55.9, 2, "29% O 2p, 28% C 2s"], [22.0, 10.5, 2, "57% P 3s, 35% H 1s"], [33.1, 77.6, 2, "58% O 2s"], [34.1, 78.4, 6, "58% O 2s"], [47.4, 49.1, 6, "97% W 5p", "DFT's"], [82.9, 37.0, 2, "94% W 5s", "DFT's"], [282.6, 435.4, 8, "99% C 1s", "DFT's"], [524.7, 793.7, 8, "100% O 1s", "DFT's"]], "BEB_cross_section_Å²": {"8 eV": 0.175, "10 eV": 1.43, "12 eV": 2.6, "15 eV": 4.48, "20 eV": 9.38, "30 eV": 16.5, "50 eV": 22.4, "70 eV": 23.8, "100 eV": 23.4, "200 eV": 19.0, "500 eV": 11.4, "1000 eV": 6.97}, "its_peak": {"eV": 77, "Å²": 23.9}, "BEB_rate_coefficient_for_Maxwellian_electrons_m³_per_s": {"kT = 2 eV": 1.5e-15, "kT = 3 eV": 8e-15, "kT = 5 eV": 3.9e-14, "kT = 10 eV": 1.8e-13}, "agreement": "Its first level, at 7.59 eV, is 1% below ωB97M-V's vertical ionisation energy without its spin–orbit shift. Its peak is 15% above that on Hartree–Fock's levels, and its rate at kT = 3 eV is 8% above theirs."}, "in_ωB97M-V": {"dipole_moment_D": 5.15, "mean_polarisability_Å³": 21.5}, "atoms_in_ωB97X-D3(BJ)_Å": "W 0.000 0.000 0.000; C 0.605 1.173 -1.570; O 0.992 1.853 -2.407; C -0.534 -1.128 1.627; O -0.780 -1.733 2.569; C 1.580 0.561 0.968; O 2.518 0.906 1.552; C 1.037 -1.559 -0.752; O 1.657 -2.434 -1.161; P -1.294 1.888 0.900; H -2.661 2.072 0.579; H -0.865 3.202 0.618; H -1.420 2.015 2.300", "run_times": ["ωB97X-D3(BJ) relaxations of a neutral species, with its vibrations, and its single points in four functionals and with spin–orbit coupling, and its ions at that structure, its Hartree–Fock orbitals and its dipole in small fields, in PySCF (13 atoms): 1,191 s on 16 vCPUs (AMD EPYC).", "ωB97X-D3(BJ) single points of a neutral and its cation, with the neutral's Hartree–Fock orbitals and G0W0 levels, in PySCF (13 atoms): 161 s on 16 vCPUs (AMD EPYC)."]}